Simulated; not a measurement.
{"formula": "MgTiIrAl", "space_group": "F-43m", "property": "point defect", "of": {"defect": "Ti vacancy"}, "method": {"name": "HSE06 supercell at one k-point, with the atoms held where r²SCAN left them after a search in PBEsol, and corrected for its size", "program": "VASP 6.6.1, with our DFT code for the band gap and the permittivities, and pydefect 0.10.1 for the correction"}, "notes": ["Charges from +2 to −4 were calculated, in a supercell of 52 atoms whose images lie 9.8 Å apart. There, at one mean-value k-point, away from Γ, VASP relaxed ten defect structures with PBEsol, and then, with r²SCAN, the best at each charge that the defect held. A relaxation stops, often at its first step in the second functional, once it is predicted to gain under 4 meV more in the first or 8 meV in the second, and that gain is counted. One that runs out of steps may have up to 50 meV left. The size correction (after Kumagai and Oba) uses a static permittivity of 36.", "The remaining notes are on the crystal's structure and ground state.", "In an intermetallic compound, boride, carbide or silicide of a transition metal, the gap in r²SCAN can be too wide as well as too narrow."], "caution": "Some of these results are doubtful; see the notes after them.", "structure": {"cell": {"a": 6.215}, "sites": [["Mg", "4a", 0, 0, 0], ["Ti", "4c", 0.25, 0.25, 0.25], ["Ir", "4b", 0.5, 0.5, 0.5], ["Al", "4d", 0.75, 0.75, 0.75]], "relaxed_in": "r²SCAN", "starting_structure": "a calculated one from the Open Quantum Materials Database"}, "values": {"host_band_gap_eV": 1.62, "stable_charges": null, "transition_levels": [{"charges": "0/-1", "above_valence_band_eV": null, "below_conduction_band_eV": null}, {"charges": "-1/-2", "above_valence_band_eV": null, "below_conduction_band_eV": null}, {"charges": "-2/-3", "above_valence_band_eV": null, "below_conduction_band_eV": null}, {"charges": "-3/-4", "above_valence_band_eV": null, "below_conduction_band_eV": null}]}, "ground_state": {"method": "r²SCAN", "program": "our DFT code", "energy_above_hull_meV_per_atom": 7, "magnetic_order": "none"}, "notes_on_the_results": {"notes": ["VASP then ran HSE06 on one of the defect's structures and on the perfect cell, with the atoms held. Those are the states that were stable in r²SCAN or might become so, and the hybrid hasn't tested any other charge. The valence-band top is the perfect cell's highest level, moved by r²SCAN's step from its k-point to the true top, and the gap of 1.6 eV is HSE06's by our DFT code. These values leave out spin–orbit coupling, which narrows the ground state's gap by 0.07 eV.", "As the Fermi level rises through the gap, the defect's charge seems to go from 0 to −1, then −2, then −3, then −4. (0/−1) isn't settled: at a charge of 0, a further hole may well be held like the one before it, but this method can't show by how much. (−1/−2) isn't settled: at a charge of −1, a further hole may well be held like the one before it, but this method can't show by how much. (−2/−3) isn't settled: at a charge of −2, a further hole may well be held like the one before it, but this method can't show by how much. (−3/−4) isn't settled: at a charge of −3, its hole might trap itself in so polar a crystal, and no distortion that would trap it was calculated. It isn't known whether the defect can turn positive.", "Counting from the valence-band top, the study from r²SCAN's energies, in the same gap, has (0/−1) not settled; (−1/−2) not settled; (−2/−3) not settled; (−3/−4) not settled. Not all of that study's levels are settled.", "At a charge of −4, its 4 nearest Mg (at first 2.69 Å away) move about 0.8 Å inwards, its 4 nearest Ir (at first 2.69 Å away) move about 0.1 Å outwards, and its 6 nearest Al (at first 3.11 Å away) move about 0.15 Å outwards."], "on_the_method": {"known_error": "This sort of defect wasn't checked systematically, but donors' levels deeper than 0.1 eV were 0.3 eV from measured ones on average, and anion vacancies' 0.5 eV."}}, "run_times": {"this_property": ["Our DFT code, r²SCAN single point (4 atoms, 6×6×6 k-mesh): 4 s on 4 vCPUs (Intel Xeon).", "Our DFT code, HSE06 single point with band energies (4 atoms, 6×6×6 k-mesh, bands at 2 k-points): 13 s on 16 vCPUs (Intel Xeon).", "Our DFT code, r²SCAN single point with band energies (4 atoms, 7×7×7 k-mesh, bands at 4 k-points): 5 s on 4 vCPUs (Intel Xeon).", "Our DFT code, r²SCAN DFPT Γ-point phonons, permittivity and Born charges with their ground state (4 atoms, 7×7×7 k-mesh, further k-points of its own for the field's response): 17 s on 4 vCPUs (Intel Xeon).", "pydefect, finite-size charge corrections, 10 runs: 2 to 3 s each on 4 vCPUs, summing to 22 s.", "Its runs, timed or not, include those on the perfect crystal, and the semilocal search for the defect's structures."]}}